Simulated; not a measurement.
{"formula": "Mn2O(PO4)", "space_group": "Pnma", "property": "orbital make-up of the electronic states", "method": {"name": "r²SCAN+U (U = 1.7 eV on Mn), with Löwdin's projections of the states", "program": "our DFT code", "known_error": "In our tests on eleven compounds of Cr to Ni, VASP's U, which acts on other orbitals than our DFT code's, gave the d states 1 to 9 points more of the valence edge, in one made the lowest empty state another band's, and moved the d states' centre up by up to 0.4 eV and the anion's p down by up to 0.6 in the five where those were compared, while another choice of orbitals often changes a share by 10 to 60% of itself."}, "notes": ["Our DFT code projects the states on free atoms' orbitals, made orthogonal by Löwdin's method, and our own script averages over energy, so counts and shares are approximate.", "A shell's centre is the mean energy of the middle 80% of its filled states, over all its element's atoms, and its marks are the means around their 10% and 90% points. Its count includes its share of the bonds, so a formally empty shell has one too.", "What a shell has below the lowest energy that is counted, as in the 2s bands of N, O and F, is left out, so its count can be short.", "Energies are from the valence-band top, and states are counted down to −12 eV. A shell may have gaps between its marks, so its centre is a mean and needn't be a level. Weight in a distant band can pull a mark far out, and the centre too.", "The U lowers the filled states of the shell that it acts on and raises the empty ones, so these figures depend on its size.", "The shares of the highest filled and the lowest empty state are means over any states that are degenerate with them. Those within 0.3 eV can differ, since a flatter band nearby can outweigh that state.", "The rest of the states lies in shells that aren't named, such as most elements' outer s, or in no orbital, as between the atoms. Most metals' empty p shells aren't projected on, so their neighbours' counts and shares take in part of that weight.", "The remaining notes are on the crystal's structure and ground state.", "In our tests on oxides, the gap in r²SCAN with a U missed measured ones by 0.5 eV on average, and was about as often too wide as too narrow.", "r²SCAN+U can choose the wrong magnetic order, or give one to a crystal that really has none."], "caution": "The crystal's structure or ground state is in some doubt; see the notes after the results.", "structure": {"cell": {"a": 8.109, "b": 6.143, "c": 7.717}, "sites": [["Mn", "4a", 0, 0, 0], ["Mn", "4c", 0.1496, 0.25, 0.3796], ["P", "4c", 0.3184, 0.25, 0.8312], ["O", "4c", 0.048, 0.25, 0.1376], ["O", "4c", 0.3628, 0.25, 0.6358], ["O", "4c", 0.4733, 0.25, 0.9387], ["O", "8d", 0.2145, 0.0428, 0.865]], "relaxed_in": "r²SCAN+U (U = 1.7 eV on Mn)", "starting_structure": "a calculated one from the Materials Project"}, "values": {"filled_shells": {"Mn 3d": {"electrons_per_atom": 5.0, "centre_eV": -3.02, "lower_mark_eV": -5.7, "upper_mark_eV": -0.8}, "P 3p": {"electrons_per_atom": 1.0, "centre_eV": -6.52, "lower_mark_eV": -7.5, "upper_mark_eV": -3.4}, "O 2p": {"electrons_per_atom": 5.1, "centre_eV": -4.09, "lower_mark_eV": -7.5, "upper_mark_eV": -1.4}}, "shares_within_0.3_eV_of_the_valence_band_top_percent": {"O 2p": 51, "Mn 3d": 46, "the rest": 3}, "shares_within_0.3_eV_of_the_conduction_band_bottom_percent": {"Mn 3d": 53, "O 2p": 37, "P 3p": 1, "the rest": 9}, "shares_of_the_highest_filled_state_percent": {"O 2p": 52, "Mn 3d": 45, "the rest": 3}, "shares_of_the_lowest_empty_state_percent": {"Mn 3d": 54, "O 2p": 34, "P 3p": 1, "the rest": 11}}, "ground_state": {"method": "r²SCAN+U", "program": "our DFT code", "energy_above_hull_meV_per_atom": 4, "magnetic_order": "antiferromagnetic"}, "notes_on_the_results": {"notes": ["The remaining notes are on the crystal's structure and ground state.", "The electrons with a U may settle in several states, and this is the lowest that a search found in this cell."]}, "run_times": {"this_property": ["Our DFT code, r²SCAN+U single point with density of states (64 atoms, 36 k-points, 252-point k-mesh for the density of states, spin-polarised): 15 min on 16 vCPUs (AMD EPYC)."]}}